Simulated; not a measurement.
{"material": "amorphous Nb₃₆Ti₃₆Ta₂₈ oxide", "nominal_atomic_percent": {"Nb": 10.84, "O": 69.88, "Ta": 8.43, "Ti": 10.84}, "how_its_cells_were_made": "The learned potential PET-MAD-S 1.6 cooled 6 melts of about 102 atoms (starting temperature 4000 to 4500 K) at 88 to 99 K/ps, with its pressure corrected to DFT's, to 45% of their starting temperature, and then to 300 K in a few ps. VASP, in r²SCAN+rVV10 without spin, then relaxed each glass's atoms and volume at 0 K. Springs kept the hot anions from pairing. So fast a quench leaves more disorder than a real glass has, and the composition may really crystallise or unmix.", "cell": "Number 3 of 6. One cell's values scatter about the glass's.", "atoms_in_the_cell": {"Nb": 12, "O": 72, "Ta": 8, "Ti": 11}, "structure": {"method": "A learned potential's quench, last relaxed in r²SCAN+rVV10 by our DFT code.", "cubic_cell_side_angstrom": 11.13, "positions_angstrom": {"Nb": [[1.74, 4.85, 2.78], [10.63, 0.54, 8.54], [0.56, 3.98, 9.24], [9.98, 10.4, 4.03], [5.45, 9.92, 4.85], [4.85, 2.99, 8.45], [3.74, 6.35, 8.59], [3.29, 8.31, 2.68], [1.06, 7.47, 10.13], [0.06, 7.12, 4.87], [5.99, 1.87, 5.41], [3.14, 2.2, 0.36]], "O": [[10.76, 8.35, 3.53], [8.29, 3.04, 9.9], [5.49, 6.73, 7.94], [6.61, 8.48, 4.69], [9.67, 5.79, 4.41], [2.14, 8.85, 10.77], [7.8, 0.86, 1.93], [1.84, 3.15, 10.21], [3.3, 4.57, 4.04], [1.54, 1.19, 1.41], [2.58, 10.22, 6.75], [2.5, 3.9, 1.45], [0.03, 8.05, 8.76], [6.54, 2.6, 0.93], [5.9, 5.33, 1.87], [3.48, 1.66, 8.0], [4.93, 8.82, 6.53], [3.74, 4.51, 7.87], [3.72, 8.88, 4.41], [8.48, 3.99, 1.5], [4.28, 1.76, 1.71], [10.24, 4.97, 10.07], [6.46, 4.07, 8.56], [8.79, 9.09, 11.11], [6.16, 1.71, 7.74], [11.11, 10.01, 1.32], [8.79, 9.64, 2.75], [7.71, 6.01, 6.19], [9.37, 10.24, 5.7], [0.86, 4.3, 7.43], [4.51, 2.88, 10.26], [11.08, 5.16, 2.21], [8.8, 6.9, 1.9], [3.0, 0.51, 10.68], [5.5, 10.66, 3.17], [2.7, 9.83, 1.9], [11.08, 7.41, 0.45], [9.63, 1.09, 3.64], [8.68, 6.82, 8.84], [2.06, 2.45, 5.76], [1.48, 8.07, 5.53], [7.82, 4.4, 3.81], [7.55, 2.89, 5.98], [2.16, 6.79, 2.63], [8.83, 4.27, 7.68], [0.45, 10.95, 9.98], [10.7, 2.38, 9.08], [6.82, 0.01, 5.72], [5.36, 6.08, 5.17], [0.71, 0.68, 7.24], [3.14, 6.43, 6.56], [10.17, 7.35, 6.4], [7.17, 5.66, 10.72], [10.22, 2.03, 1.23], [5.94, 10.93, 0.33], [0.88, 3.09, 3.57], [4.38, 0.65, 5.52], [8.49, 0.49, 10.51], [6.89, 10.34, 8.73], [8.79, 1.1, 7.69], [6.09, 2.35, 3.64], [4.38, 6.29, 10.43], [9.54, 9.97, 8.26], [10.13, 3.4, 5.55], [6.4, 8.33, 10.86], [4.9, 3.29, 6.11], [4.8, 7.75, 1.83], [2.9, 8.0, 8.41], [7.76, 8.59, 7.06], [1.83, 5.82, 9.57], [1.04, 5.38, 4.81], [0.69, 11.11, 3.76]], "Ta": [[6.45, 7.36, 6.34], [9.73, 8.58, 1.44], [5.81, 6.73, 0.41], [1.58, 10.56, 0.38], [8.46, 1.98, 0.52], [4.01, 4.98, 5.68], [0.19, 1.56, 2.77], [8.42, 5.03, 9.46]], "Ti": [[6.75, 3.84, 2.32], [3.0, 8.55, 6.53], [7.94, 10.55, 7.28], [0.73, 3.7, 5.66], [2.71, 0.95, 6.58], [7.79, 2.69, 7.97], [5.96, 0.81, 1.82], [9.5, 8.09, 7.89], [7.23, 10.08, 10.5], [9.28, 5.33, 2.61], [8.61, 4.52, 5.5]]}}, "density": {"method": "The volume that VASP's r²SCAN+rVV10 gave after the learned potential's quench.", "known_error": "It was 4% from the measured density (root mean square) in 45 oxide glasses and dense films.", "g_per_cm3": 5.11}, "thermal_conductivity": {"method": "Calculated by the harmonic theory of Allen and Feldman, in r²SCAN+rVV10 without spin, by our plane-wave PAW DFT code. That relaxed the cell's atoms again at its volume, to 0.003 eV/Å, and found its force constants by perturbation theory, at 500 eV and Γ. They were interpolated to 4×4×4 wavevectors, with the long-ranged forces of the Born charges. A mode's diffusivity sums its couplings to the others by the heat flux, and we gave that sum's delta function a Gaussian's standard deviation of 1.1 meV, which is four spacings of the lower half of the modes. The modes have Bose–Einstein statistics, and the structure is frozen at every temperature. Anharmonicity, the long free paths of sound waves, any electrons' heat and a film's interfaces are left out.", "known_error": "It usually reads low, and it failed its check on films. For about 55 bulk oxide glasses at room temperature, it gave a median 0.8 of the measured value, and 0.65 to 1.1 for eight in ten. About a quarter of those were measured as diffusivities, which we multiplied by our own heat capacities. For 19 oxide and nitride films the median was 0.8 too, but that range was 0.5 to 1.6, and it predicted the changes between one laboratory's films no better than assuming none. In–Zn and In–Ga–Zn oxides read 0.45 to 0.75, and no oxide of Hf or Zr could be checked. Other temperatures are nearly unchecked, and the cold values can be much lower still, as Si₃N₄'s was at 100 K.", "at_300_k_w_per_m_k": 0.799, "along_x_y_and_z_at_300_k_w_per_m_k": [0.797, 0.87, 0.729], "by_temperature_w_per_m_k": {"100 K": 0.398, "150 K": 0.554, "200 K": 0.663, "250 K": 0.742, "300 K": 0.799, "400 K": 0.873, "500 K": 0.916, "600 K": 0.943}}, "dielectric_response": {"method": "Perturbation theory in r²SCAN+rVV10 by our DFT code, on a shifted 2×2×2 mesh, with the ions' part from the harmonic modes at Γ. One soft mode can dominate that part in a cell.", "known_error": "These weren't themselves checked against measurements. In 356 oxide cells both constants were a median 2% above those of a method in VASP, whose static constant erred by about 25% against measured oxides. That one was 1.6 to 1.8 times too high for five of nine films with much La or Zr, and only 0.4 to 0.6 of the four highest measured constants, those of Nb₂O₅, SrTa₂O₆, LaLuO₃ and a bismuth borate.", "electronic_dielectric_constant": 4.77, "static_dielectric_constant": 22.8, "mean_born_charges_e": {"Nb": 6.17, "O": -2.59, "Ta": 6.47, "Ti": 5.5}}, "run_times": ["r²SCAN+rVV10 relaxation, perturbation theory with a field and Allen–Feldman sums in our DFT code (103 atoms): 610 s on 16 vCPUs (AMD EPYC)."]}